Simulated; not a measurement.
{"formula": "Li3Y2MnS6", "space_group": "P-1", "property": "relaxed structure and formation energy", "method": {"name": "r²SCAN", "program": "dft", "known_error": "On compounds other than oxides and halides in our tests, it missed measured formation enthalpies by 0.06 eV per atom and volumes by 1.6% on average. Its competing phases and elements may have used any of our builds. Put on one zero, their energies agreed within 0.13 meV per atom in nine of ten, but about one magnetic run in fifty ended in another state."}, "notes": ["A learned potential took the relaxation's first steps, and DFT finished it. No distortion of lower symmetry was looked for, except any that an order of spins or orbitals brings, so the crystal may be unstable against one.", "The hull is built from a list of measured and predicted phases of these elements, in the same method. Most of those were relaxed by a learned potential and then loosely by DFT, which in a few left the potential's cell as it was.", "In our tests the cohesive energies of 22 transition metals missed by 0.4 eV per atom on average, and a compound carries its elements' errors in proportion.", "A label such as Li1 counts that element's sites, in the structure's order.", "Our list of phases has no other structure of this formula, so none was compared.", "r²SCAN can choose the wrong magnetic order, or give one to a crystal that really has none."], "caution": "Some of these results are doubtful; see the notes after them.", "values": {"formation_energy_eV_per_atom": -1.763, "energy_above_hull_meV_per_atom": 41, "cohesive_energy_eV_per_atom": 4.59, "band_gap_eV": 0.35, "gap_is_direct": false, "least_direct_gap_eV": 0.38, "density_g_per_cm3": 3.21, "volume_Å3_per_atom": 19.2, "magnetic_order": "ferromagnetic", "kind_of_order_is_decided_in_this_method": true, "net_moment_μB_per_formula_unit": 4.0, "dimensions_of_bonding": 3, "is_polar": false, "nearest_neighbours_Å": {"Mn–S": 2.43, "Li–S": 2.52, "Y–S": 2.68}, "neighbours": {"Li1": "6 S (2 at 2.62, 2 at 2.66 and 2 at 2.88 Å) [LiS₆ octahedron, uneven bonds, angles 86 to 94°]", "Li2": "6 S (5 at 2.52 to 2.69 and 1 at 3.09 Å) [LiS₆ octahedron, uneven bonds, angles 83 to 98°]", "Y": "6 S at 2.68 to 2.76 Å [YS₆ octahedron, angles 79 to 95°]", "Mn": "6 S (2 at 2.43, 2 at 2.44 and 2 at 2.74 Å) [MnS₆ octahedron, uneven bonds]", "S1": "3 Li (1 at 2.59, 1 at 2.62 and 1 at 2.65 Å), 2 Y at 2.68 and 2.69 Å and 1 Mn at 2.74 Å", "S2": "1 Mn at 2.43 Å, 3 Li (2 at 2.66 and 1 at 3.09 Å) and 2 Y at 2.73 and 2.76 Å", "S3": "1 Mn at 2.44 Å, 3 Li (1 at 2.52, 1 at 2.69 and 1 at 2.88 Å) and 2 Y at 2.71 and 2.76 Å"}, "shortest_distances_of_other_pairs_Å": {"Li–Li": 3.61, "Li–Y": 3.64, "Li–Mn": 3.67, "Y–Y": 3.71, "Y–Mn": 3.79}, "lowest_mixture_of_other_formulas": [{"formula": "LiYS2", "space_group": "R-3m", "share_of_atoms": 0.667, "formation_energy_eV_per_atom": -2.123, "structure_is_from": "the Materials Project"}, {"formula": "LiMnS2", "space_group": "Pnnm", "share_of_atoms": 0.333, "formation_energy_eV_per_atom": -1.166, "structure_is_from": "our own calculations"}], "energy_above_that_mixture_meV_per_atom": 41}, "structure": {"cell": {"a": 6.5, "b": 6.555, "c": 6.568, "alpha": 60.6, "beta": 80.46, "gamma": 70.89}, "sites": [["Li", "1a", 0, 0, 0], ["Li", "2i", 0.0138, 0.3216, 0.3141], ["Y", "2i", 0.4983, 0.8349, 0.338], ["Mn", "1e", 0.5, 0.5, 0], ["S", "2i", 0.2378, 0.9216, 0.6684], ["S", "2i", 0.2646, 0.5795, 0.2965], ["S", "2i", 0.2677, 0.2771, 0.9941]], "relaxed_in": "r²SCAN", "before_relaxation": {"source": "a calculated one from the Alexandria database", "space_group": "C2/m", "cell": {"a": 6.559, "b": 11.424, "c": 6.483, "beta": 109.23}, "sites": [["Li", "2a", 0, 0, 0], ["Li", "4g", 0, 0.3392, 0], ["Y", "4h", 0, 0.169, 0.5], ["Mn", "2d", 0, 0.5, 0.5], ["S", "4i", 0.2771, 0, 0.7329], ["S", "8j", 0.2418, 0.3435, 0.7513]]}}, "notes_on_the_results": {"notes": ["The crystal's relaxation began in space group C2/m with 12 atoms in the primitive cell, and didn't keep that symmetry.", "Through its 6 S, each Li shares edges with 6 Li, 4 Y and 2 Mn, and corners with 4 Y and 2 Mn. Through its 6 S, Y shares edges with 6 Li, 3 Y and 3 Mn, and corners with 6 Li. Through its 6 S, Mn shares edges with 6 Li and 6 Y, and corners with 6 Li.", "The formation energy is relative to bcc Li, hcp Y (ferromagnetic in r²SCAN, unlike the real metal; the moments lower that metal by about 40 meV per Y atom), antiferromagnetic δ-Mn (lower in r²SCAN than its usual form) and orthorhombic S₈.", "The band gap is indirect, from a point near k = (0.25, 0.23, 0.5) to a point near k = (0.35, 0.14, 0.36). At their nearest, the two edges' k-points lie 0.18 Å⁻¹ apart. Both edges of the gap belong to the majority spin. The least direct gap within one spin lies at a point near k = (0.32, 0.18, 0.36). Here k is in the reciprocal axes of the conventional cell.", "Without a U, the gap in r²SCAN of a compound with moments on an open d shell can be several times too narrow."]}, "run_times": {"relaxation_and_ground_state": ["The learned potential PET-OMat, first guess at the structure, which DFT may not use (12 atoms): 5 s on 4 vCPUs (AMD EPYC).", "r²SCAN single point (12 atoms, 36 k-points, spin-polarised): 12 s on 4 vCPUs (Intel Xeon).", "r²SCAN single point, 15 runs (spin-polarised): from 9 s (12 atoms, 6×6×6 k-mesh, light settings) to 1.9 min (48 atoms, 128 k-points) on 16 vCPUs, summing to 7.8 min.", "r²SCAN relaxation, 4 runs (spin-polarised): from 28 s (24 atoms, 90 k-points, 6 steps) to 4.4 min (48 atoms, 128 k-points, 13 steps) on 16 vCPUs (Intel Xeon), summing to 7.6 min.", "r²SCAN single point with band energies, 3 runs (12 atoms, 210 k-points, spin-polarised): from 19 s (bands at 15 k-points) to 37 s (bands at 316 k-points) on 16 vCPUs (Intel Xeon), summing to 76 s.", "Together these used 4.5 vCPU-hours."]}}